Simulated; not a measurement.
{"formula": "RhIrSb6", "space_group": "C2/m", "property": "band gap", "method": {"name": "HSE06, without phonons or spin–orbit coupling, but for the values that name the coupling", "program": "dft", "known_error": "In our tests on 13 compounds of Ru, Rh or Os without moments, to which it gave under 2.3 eV, HSE06's gap was always wider than the measured one, by 0.35 eV on average."}, "notes": ["The change that spin–orbit coupling makes to the gap is from HSE06 made self-consistent with it."], "caution": "Some of these results are doubtful; see the notes after them.", "structure": {"cell": {"a": 13.125, "b": 9.284, "c": 9.285, "beta": 134.97}, "sites": [["Rh", "4e", 0.25, 0.25, 0], ["Ir", "4f", 0.25, 0.25, 0.5], ["Sb", "4i", 0.1604, 0, 0.5073], ["Sb", "4i", 0.1603, 0, 0.8147], ["Sb", "8j", 0.0007, 0.3462, 0.6611], ["Sb", "8j", 0.1537, 0.1604, 0.1532]], "relaxed_in": "r²SCAN+rVV10", "starting_structure": "a calculated one from the Alexandria database"}, "values": {"band_gap_eV": 0.22, "gap_type": "direct", "valence_top_at": "Γ", "conduction_bottom_at": "Γ", "least_direct_gap_eV": 0.22, "band_gap_with_spin_orbit_eV": 0.23, "least_direct_gap_with_spin_orbit_eV": 0.23}, "ground_state": {"method": "r²SCAN+rVV10", "program": "dft", "energy_above_hull_meV_per_atom": 0, "band_gap_eV": 0.0, "band_gap_with_spin_orbit_eV": 0.0, "magnetic_order": "none"}, "notes_on_the_results": {"notes": ["In so narrow a gap the coupling may have inverted the bands, which this calculation doesn't check.", "The remaining notes are on the crystal's structure and ground state.", "The ground state's bands, in r²SCAN+rVV10, touch or overlap only slightly, and that functional can close a real gap."]}, "run_times": {"this_property": ["HSE06 single point with band energies, 12 runs (16 atoms): from 16 s (2×2×2 k-mesh, bands at 7 k-points) to 2.1 min (3×3×3 k-mesh, bands at 7 k-points) on 16 vCPUs, summing to 11 min.", "HSE06+SOC single point with band energies, 4 runs (16 atoms, 3×3×3 k-mesh): from 9.1 min (bands at 1 k-point) to 19 min (bands at 7 k-points) on 16 vCPUs (Intel Xeon), summing to 53 min.", "Together these used 17 vCPU-hours."]}}